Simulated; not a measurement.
{"formula": "Na3Pu2SnS6", "space_group": "C2/m", "property": "magnetic ground state among collinear orders", "method": {"name": "r²SCAN", "program": "dft", "known_error": "On compounds of Ce, Yb and the actinides in our tests, it told rightly whether a magnet has a net moment or is an antiferromagnet in 29 of 41, and gave moments to 30 of 43 that have no magnetic order."}, "notes": ["The moments are spins alone, and a site's is that within a sphere whose radius is about 0.4 of its atom's shortest bond.", "A label such as S1 counts that element's sites, in the structure's order.", "The values with spin–orbit coupling rest on a further run, with no atom moved and the spins started along c. All the others leave it out. A small change in an actinide's spin doesn't show that the coupling matters little.", "The polarisation is averaged over about 0.1 eV.", "A partly filled 5f shell has several states in r²SCAN, and a calculation can end in one that is up to 0.1 eV per atom above the lowest, with another gap and another ranking of the magnetic orders.", "The moments on plutonium are the spins alone, without the orbital moment, which opposes the spin and is usually as large or larger. The real moments on plutonium, and their order, may be quite different, or they may vanish. With five 5f electrons plutonium's real moment is about 1 μB at most, and with six it is zero, so a larger spin here doesn't mean a larger real moment.", "r²SCAN can give a metal moments that are too large, or that the real one lacks, and can choose the wrong order."], "caution": "Some of these results are doubtful; see the notes after them.", "values": {"magnetic_order": "ferromagnetic", "kind_of_order_is_decided_in_this_method": false, "net_moment_μB_per_formula_unit": 9.0, "magnetisation_T": 0.37, "site_moments_μB": {"Pu": 4.43, "S1": -0.08, "S2": -0.08}, "spin_polarisation_at_fermi_level_percent": 100, "whole_band_gap_of_the_insulating_spin_eV": 1.99, "with_spin_orbit": {"sizes_of_spin_moments_μB": {"Pu": 4.23}, "net_spin_moment_μB_per_formula_unit": 8.7}, "without_it_on_the_same_k_points": {"sizes_of_spin_moments_μB": {"Pu": 4.43}, "net_spin_moment_μB_per_formula_unit": 9.0}, "list_of_orders": [{"order": "parallel spins", "energy_meV_per_magnetic_atom": 0}, {"order": "spins opposed in none of the Pu–Pu pairs at 4.06 Å, none at 4.10 Å and all at 6.95 Å", "energy_meV_per_magnetic_atom": 0.3}, {"order": "spins opposed in all of the Pu–Pu pairs at 4.06 Å, none at 4.10 Å and all at 6.95 Å", "energy_meV_per_magnetic_atom": 5.3}, {"order": "spins opposed in all of the Pu–Pu pairs at 4.06 Å, none at 4.10 Å and none at 6.95 Å", "energy_meV_per_magnetic_atom": 5.5}]}, "structure": {"cell": {"a": 7.127, "b": 12.17, "c": 6.946, "beta": 109.53}, "sites": [["Na", "2a", 0, 0, 0], ["Na", "4g", 0, 0.3386, 0], ["Pu", "4h", 0, 0.1669, 0.5], ["Sn", "2d", 0, 0.5, 0.5], ["S", "4i", 0.2329, 0, 0.7323], ["S", "8j", 0.2484, 0.1742, 0.271]], "relaxed_in": "r²SCAN", "starting_structure": "a calculated one from the Alexandria database"}, "ground_state": {"method": "r²SCAN", "program": "dft", "energy_above_hull_meV_per_atom": 21}, "notes_on_the_results": {"notes": ["By their coarse meshes of k-points, the list's energies can be several meV off.", "The magnetic order is undecided, since the lowest states are too close to rank with confidence. One of them has opposed spins and no net moment, and the values are for another.", "This is the lowest state found from 12 collinear starts. The list's distances and energies, per Pu, are from rougher runs with fewer k-points, on the structure relaxed from parallel spins. With the full k-points, and relaxed only where that promised a gain, the best other state lies 0.4 meV per Pu higher. The list leaves out further states, from +10.7 up.", "It is a half-metal, with its gap in the minority spin. r²SCAN puts the filled 5f levels of plutonium too high and the empty ones too low, which can close a gap, and then makes its magnetic order and spin polarisation unreliable."]}}